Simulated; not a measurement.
{"material": "amorphous SiO₂/largely crystalline HfO₂ with an oxide layer of 75% Ta and 25% Nb", "family": "dipole layers between amorphous silica and largely crystalline hafnia", "design": {"dopant": "Ta", "codopant": "Nb", "share": 25}, "added_cations_1e14_per_cm2": {"Nb": 1.81, "Ta": 5.44}, "method": "Learned potentials made this structure. NEP89 quenched the two films, and PET-MAD relaxed them, and then, with every mass set to 25 u, melted the middle of the stack at 5000 K, held it at 3200 K for 4.5 ps, cooled it to 1400 K in 9 ps and then to 100 K, and relaxed it. r²SCAN at 500 eV (PAW, Γ point, dipole correction) then relaxed it for up to 12 steps, towards 0.12 eV/Å. Atoms tagged 0 stayed where the potentials put them, and those tagged 2 moved as one body. The undoped stacks' and crystalline oxides' values were calculated beforehand in the DFT code, with the same PAW files. A threshold shift is the vacuum step of a blank, which is the same stack with a layer of HfO₂, less this stack's.", "check_against_measurements": "This method missed its check: for six elements, differences between mean shifts were 0.32 V off, where 0.25 was allowed and predicting no change gives 0.44. That supports a large change's direction, and not its size. The other quantities are unchecked. No measured shift was compared for Nb.", "limits": "There is no silicon channel, gate metal or fixed charge, and the layer was put at the interface by hand. The potentials have no explicit long-range electrostatics. PET-MAD's energies favour large dipoles more than r²SCAN's do, so it probably exaggerates differences between layers. The slab's free faces can set its gap. The melt's height is fixed by an assumed volume for each oxide, which the added thickness mostly repeats.", "note": "This is one small glass. Its step scatters from glass to glass by 0.6 to 1.2 V, depending on the layer, so only the mean of many is a prediction. A state's shares are as the DFT code divides it among the atoms, and another division would give other shares.", "zero_of_the_shifts": "The blank only adds HfO₂ to HfO₂, which should shift nothing, yet its vacuum step lies 0.26 ± 0.05 V from that of the stack with no layer, for an unknown cause. So the zero of these shifts is unsure by about that much, and those from the blank were mostly more negative than the measured ones. This layer's mean shift is negative from the blank and positive from the stack with no layer, so the calculation doesn't show which way it moves a threshold.", "threshold_shift_of_all_cells_V": {"mean": -0.196, "standard_error": 0.076, "cells": 127, "mean_from_the_stack_with_no_layer": 0.067}, "r2SCAN": {"vacuum_step_hafnia_less_silica_eV": -1.065, "slab_gap_eV": 3.529, "highest_filled_state_shares": {"Si": 0.0, "O": 0.95, "Hf": 0.05, "Ta": 0.0, "Nb": 0.0}, "lowest_empty_state_shares": {"Si": 0.01, "O": 0.32, "Hf": 0.06, "Ta": 0.03, "Nb": 0.59}, "threshold_shift_V": -0.54, "largest_force_left_eV_per_angstrom": 0.095, "dopants": {"Nb": {"effective_coordination_number": 5.36, "oxygen_bond_angstrom": 1.953, "share_of_its_oxygens_on_Si": 0.25, "share_of_its_oxygens_on_Hf": 0.5}, "Ta": {"effective_coordination_number": 5.02, "oxygen_bond_angstrom": 1.944, "share_of_its_oxygens_on_Si": 0.22, "share_of_its_oxygens_on_Hf": 0.56}}, "Si_O_Si_bridges": 44, "oxygens_on_one_Si": 8, "O_O_bonds": 0}, "structure_from_the_learned_potentials": {"cell_angstrom": [10.5, 10.5, 30.0], "elements": "Si Si O O Si O O Si O Si Si Si O O O O Si Si O O O O Si O O O O O Si O Si O O O O O Si O Si O Si O O O O O O O O O Si O Si Si Si Si O Si O O O O O Si Si O O O O O O Si O Hf O Hf O O O O O O O O O Hf O Hf Hf O O O O O O Hf Hf O Hf Hf O O O O O O Hf Hf O Hf Hf Hf O O Hf O Hf O O Hf O Hf O O Hf Hf O Hf O O O O O O Hf O O O O Hf O Hf O O O O O O O O Ta Ta O O Nb O O Ta O O Ta O Nb O O O O Ta O O Ta O", "tags": "0110000100011010001011010101101001010110101110000001011100011110110101012221211111212112122112121111211222211121222122222222121122211122112211111111111111111111111111111111", "positions_angstrom": [[4.136, 7.156, 6.52], [8.519, 9.728, 13.147], [5.931, 4.047, 13.216], [8.192, 3.64, 8.838], [0.783, 10.255, 6.172], [3.46, 0.611, 9.204], [5.888, 6.121, 8.738], [4.272, 6.536, 11.866], [10.328, 5.417, 8.117], [1.398, 2.364, 6.665], [1.23, 7.497, 6.091], [8.88, 6.81, 14.495], [9.136, 9.679, 11.623], [1.045, 3.868, 6.241], [2.481, 0.495, 11.863], [9.166, 0.664, 9.037], [3.33, 0.616, 7.596], [4.938, 7.411, 9.135], [4.849, 2.856, 18.528], [4.761, 0.127, 7.057], [5.753, 3.193, 10.694], [10.265, 3.839, 13.574], [5.347, 4.935, 7.716], [4.988, 0.372, 11.176], [4.253, 4.158, 8.626], [4.952, 6.943, 13.27], [7.31, 9.97, 7.273], [1.322, 6.387, 10.071], [10.299, 9.181, 10.633], [4.71, 5.647, 6.401], [8.929, 3.486, 10.317], [0.608, 2.029, 8.046], [0.932, 1.259, 5.536], [0.704, 10.42, 9.998], [3.703, 7.352, 8.079], [4.095, 5.091, 11.189], [5.804, 9.42, 7.341], [8.025, 3.011, 11.59], [9.806, 5.023, 12.538], [8.168, 1.87, 6.891], [0.079, 1.295, 9.397], [9.794, 10.191, 6.768], [8.966, 0.658, 13.823], [6.924, 9.595, 12.833], [3.287, 2.634, 10.653], [0.265, 6.257, 5.648], [1.03, 7.616, 7.72], [5.348, 8.243, 6.273], [2.071, 10.156, 7.19], [5.714, 8.797, 8.845], [7.937, 3.423, 7.265], [10.242, 2.514, 10.382], [8.584, 0.428, 7.515], [3.553, 1.01, 10.754], [4.323, 3.793, 10.234], [1.356, 6.956, 11.59], [6.418, 3.913, 7.088], [10.377, 4.962, 6.554], [2.784, 7.264, 5.663], [4.752, 7.515, 10.701], [0.813, 8.447, 11.639], [9.514, 4.871, 10.932], [6.345, 1.552, 12.915], [0.256, 6.779, 8.885], [5.679, 0.094, 12.631], [8.854, 8.41, 14.099], [2.973, 2.084, 6.967], [9.829, 7.98, 9.57], [0.846, 8.879, 5.321], [0.646, 5.945, 12.596], [8.918, 4.305, 6.31], [6.503, 2.95, 12.131], [3.533, 0.357, 24.615], [10.153, 7.354, 23.152], [6.019, 2.105, 22.852], [8.874, 5.598, 20.433], [6.016, 5.604, 22.859], [4.712, 7.315, 21.012], [8.118, 3.312, 15.1], [10.398, 2.245, 18.906], [4.398, 8.694, 18.9], [7.68, 6.188, 15.445], [0.767, 9.103, 22.859], [9.813, 7.353, 20.938], [0.765, 5.605, 22.865], [0.75, 7.231, 19.041], [6.903, 4.352, 17.619], [2.24, 2.106, 24.244], [3.757, 6.444, 16.906], [8.781, 3.854, 24.62], [8.742, 2.11, 22.656], [4.496, 0.328, 20.989], [10.041, 0.358, 21.123], [3.495, 2.112, 22.66], [9.833, 3.918, 20.986], [10.152, 3.855, 23.149], [3.498, 1.624, 19.747], [1.413, 5.351, 19.503], [1.225, 3.726, 18.249], [9.079, 2.049, 20.474], [6.017, 9.104, 22.856], [2.084, 5.137, 16.99], [9.673, 5.95, 18.7], [3.493, 9.103, 22.663], [3.531, 3.854, 24.618], [8.739, 5.604, 22.663], [2.239, 5.603, 24.248], [3.393, 9.049, 20.617], [2.258, 7.699, 17.758], [8.896, 9.274, 20.423], [2.238, 9.103, 24.247], [3.036, 9.656, 17.381], [8.781, 0.357, 24.61], [8.78, 7.354, 24.622], [7.488, 9.103, 24.244], [10.136, 8.984, 18.865], [10.156, 0.355, 23.143], [6.34, 3.853, 24.669], [3.49, 5.604, 22.662], [7.49, 2.106, 24.24], [3.53, 7.354, 24.617], [4.905, 0.355, 23.145], [6.342, 0.356, 24.67], [1.09, 3.853, 24.676], [3.112, 5.371, 20.569], [7.488, 5.603, 24.247], [4.303, 5.648, 18.935], [10.221, 0.414, 17.98], [1.092, 0.356, 24.67], [1.09, 7.357, 24.679], [6.34, 7.355, 24.672], [0.996, 1.463, 14.266], [4.36, 0.585, 18.022], [2.335, 10.391, 19.504], [4.902, 3.854, 23.144], [8.742, 9.101, 22.661], [7.366, 3.079, 20.111], [2.114, 7.453, 20.563], [0.768, 2.106, 22.856], [4.902, 7.352, 23.146], [4.857, 4.069, 20.974], [1.224, 4.947, 15.072], [6.897, 5.787, 19.944], [2.513, 3.369, 20.116], [2.811, 7.152, 12.254], [2.687, 6.66, 15.057], [4.484, 9.915, 13.527], [7.214, 8.445, 19.788], [4.944, 5.186, 15.573], [2.72, 4.635, 13.602], [5.984, 4.07, 19.418], [2.555, 0.595, 13.781], [8.456, 0.464, 19.27], [3.015, 3.238, 15.672], [4.098, 2.034, 16.712], [8.623, 5.957, 13.113], [10.284, 6.338, 15.163], [9.7, 2.164, 14.892], [0.276, 3.436, 16.171], [9.346, 1.134, 16.4], [4.19, 3.756, 14.199], [3.817, 2.056, 13.469], [3.618, 8.084, 14.241], [4.149, 8.416, 16.031], [1.217, 10.199, 16.983], [2.453, 2.221, 17.894], [2.124, 9.218, 14.086], [5.773, 7.386, 19.263], [5.761, 6.975, 17.478], [5.548, 2.769, 15.72], [6.833, 4.519, 15.805], [3.423, 0.544, 15.695]]}, "structure_after_r2SCAN": {"cell_angstrom": [10.5, 10.5, 30.0], "elements": "Si Si O O Si O O Si O Si Si Si O O O O Si Si O O O O Si O O O O O Si O Si O O O O O Si O Si O Si O O O O O O O O O Si O Si Si Si Si O Si O O O O O Si Si O O O O O O Si O Hf O Hf O O O O O O O O O Hf O Hf Hf O O O O O O Hf Hf O Hf Hf O O O O O O Hf Hf O Hf Hf Hf O O Hf O Hf O O Hf O Hf O O Hf Hf O Hf O O O O O O Hf O O O O Hf O Hf O O O O O O O O Ta Ta O O Nb O O Ta O O Ta O Nb O O O O Ta O O Ta O", "tags": "0110000100011010001011010101101001010110101110000001011100011110110101012221211111212112122112121111211222211121222122222222121122211122112211111111111111111111111111111111", "positions_angstrom": [[4.136, 7.156, 6.52], [8.479, 9.765, 13.066], [5.92, 4.068, 13.261], [8.192, 3.64, 8.838], [0.783, 10.255, 6.172], [3.46, 0.611, 9.204], [5.888, 6.121, 8.738], [4.248, 6.542, 11.855], [10.328, 5.417, 8.117], [1.398, 2.364, 6.665], [1.23, 7.497, 6.091], [8.784, 6.862, 14.402], [9.103, 9.697, 11.551], [1.045, 3.868, 6.241], [2.434, 0.504, 11.826], [9.166, 0.664, 9.037], [3.33, 0.616, 7.596], [4.938, 7.411, 9.135], [4.931, 2.759, 18.504], [4.761, 0.127, 7.057], [5.726, 3.217, 10.725], [10.199, 3.881, 13.495], [5.347, 4.935, 7.716], [4.96, 0.406, 11.16], [4.253, 4.158, 8.626], [4.915, 6.945, 13.261], [7.31, 9.97, 7.273], [1.325, 6.391, 10.064], [10.281, 9.19, 10.591], [4.71, 5.647, 6.401], [8.921, 3.497, 10.312], [0.608, 2.029, 8.046], [0.932, 1.259, 5.536], [0.706, 10.418, 9.964], [3.703, 7.352, 8.079], [4.054, 5.095, 11.189], [5.804, 9.42, 7.341], [8.008, 3.071, 11.599], [9.758, 5.074, 12.475], [8.168, 1.87, 6.891], [0.074, 1.302, 9.396], [9.794, 10.191, 6.768], [8.923, 0.699, 13.713], [6.889, 9.619, 12.754], [3.251, 2.65, 10.622], [0.265, 6.257, 5.648], [1.03, 7.616, 7.72], [5.348, 8.243, 6.273], [2.071, 10.156, 7.19], [5.714, 8.797, 8.845], [7.937, 3.423, 7.265], [10.223, 2.514, 10.386], [8.584, 0.428, 7.515], [3.521, 1.03, 10.745], [4.303, 3.801, 10.233], [1.333, 6.981, 11.572], [6.418, 3.913, 7.088], [10.377, 4.962, 6.554], [2.784, 7.264, 5.663], [4.745, 7.515, 10.697], [0.782, 8.464, 11.614], [9.508, 4.902, 10.87], [6.32, 1.572, 12.908], [0.256, 6.779, 8.885], [5.646, 0.122, 12.606], [8.803, 8.461, 14.033], [2.973, 2.084, 6.967], [9.813, 7.971, 9.548], [0.846, 8.879, 5.321], [0.605, 5.989, 12.587], [8.918, 4.305, 6.31], [6.488, 2.984, 12.156], [3.496, 0.324, 24.504], [10.116, 7.322, 23.04], [5.982, 2.072, 22.74], [8.768, 5.452, 20.341], [5.98, 5.572, 22.747], [4.632, 7.288, 20.886], [8.065, 3.371, 14.991], [10.368, 2.204, 18.778], [4.215, 8.636, 18.782], [7.548, 6.251, 15.301], [0.731, 9.07, 22.748], [9.684, 7.304, 20.801], [0.728, 5.573, 22.753], [0.621, 7.198, 18.995], [6.805, 4.418, 17.477], [2.203, 2.073, 24.132], [3.645, 6.464, 16.829], [8.744, 3.821, 24.508], [8.705, 2.078, 22.544], [4.464, 0.273, 20.892], [9.991, 0.325, 21.005], [3.458, 2.079, 22.548], [9.926, 3.88, 20.906], [10.116, 3.822, 23.037], [3.476, 1.614, 19.702], [1.474, 5.367, 19.302], [1.185, 3.715, 18.144], [9.075, 2.059, 20.376], [5.981, 9.071, 22.745], [2.039, 5.103, 16.844], [9.644, 5.796, 18.646], [3.456, 9.07, 22.551], [3.494, 3.822, 24.506], [8.702, 5.571, 22.552], [2.202, 5.571, 24.137], [3.282, 9.029, 20.522], [2.096, 7.701, 17.658], [8.801, 9.261, 20.326], [2.202, 9.07, 24.135], [2.903, 9.667, 17.313], [8.744, 0.325, 24.498], [8.743, 7.322, 24.51], [7.451, 9.07, 24.133], [9.997, 8.964, 18.743], [10.119, 0.322, 23.031], [6.303, 3.821, 24.558], [3.453, 5.571, 22.55], [7.453, 2.073, 24.128], [3.493, 7.321, 24.505], [4.869, 0.323, 23.034], [6.306, 0.324, 24.558], [1.053, 3.82, 24.564], [3.094, 5.353, 20.459], [7.451, 5.571, 24.135], [4.296, 5.579, 18.802], [10.039, 0.402, 17.858], [1.056, 0.323, 24.558], [1.053, 7.324, 24.568], [6.303, 7.322, 24.56], [0.939, 1.488, 14.202], [4.292, 0.528, 17.958], [2.267, 10.418, 19.448], [4.865, 3.822, 23.033], [8.705, 9.068, 22.55], [7.535, 3.42, 19.998], [1.996, 7.448, 20.493], [0.731, 2.074, 22.745], [4.866, 7.32, 23.034], [4.862, 4.058, 20.863], [1.119, 5.014, 14.974], [6.826, 5.896, 19.81], [2.486, 3.369, 20.066], [2.792, 7.177, 12.219], [2.584, 6.701, 14.975], [4.459, 9.918, 13.498], [7.069, 8.602, 19.635], [4.823, 5.187, 15.504], [2.617, 4.625, 13.554], [5.946, 4.151, 19.279], [2.495, 0.614, 13.748], [8.342, 0.523, 19.225], [3.004, 3.163, 15.614], [4.107, 1.999, 16.682], [8.57, 6.025, 13.001], [10.162, 6.372, 15.106], [9.631, 2.208, 14.804], [0.22, 3.44, 16.069], [9.193, 1.172, 16.287], [4.088, 3.746, 14.159], [3.783, 2.059, 13.383], [3.564, 8.119, 14.182], [4.051, 8.434, 15.974], [1.106, 10.292, 16.924], [2.497, 2.268, 17.847], [2.06, 9.241, 14.008], [5.708, 7.444, 19.137], [5.672, 7.024, 17.361], [5.523, 2.765, 15.672], [6.735, 4.559, 15.651], [3.364, 0.541, 15.634]]}, "run_times": ["melt and quench of 2 cells with the learned potential PET-MAD, 64 runs (172 atoms): 3,466 to 6,627 s each on 4 vCPUs (AMD EPYC, Intel Xeon).", "r²SCAN relaxation, 128 runs (172 atoms): 137 to 808 s each on 16 vCPUs (AMD EPYC, Intel Xeon).", "HSE06 single point, 4 runs (172 atoms): 474 to 618 s each on 16 vCPUs (AMD EPYC)."]}